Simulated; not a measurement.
{"formula": "Ca(OH)2", "space_group": "C2/c", "property": "lattice thermal conductivity", "of": {"temperature_K": 300}, "method": {"name": "the phonons' Boltzmann equation with three-phonon, four-phonon and isotope scattering, and wave-like tunnelling between branches, on forces from r²SCAN", "program": "The DFT code, phono3py 4.13 and FourPhonon 1.3, with our own scripts for the force constants", "known_error": "In our tests near 300 K, some in PBEsol, crystals that were too anharmonic for this method or had imaginary modes came out at 0.3 to 4 times the measured value."}, "notes": ["The crystal is taken as perfectly ordered, and any mixing of its elements on one kind of site, as in a solid solution, would usually lower the conductivity, and greatly if their masses differ widely.", "An element's sites are numbered in the order in which the structure lists them.", "Wavevectors q are in the reciprocal axes of the conventional cell.", "The remaining notes are on the crystal's structure and ground state.", "The gap in r²SCAN is typically 20 to 30% too narrow, by our tests."], "caution": "Some of these results are doubtful; see the notes after them.", "values": {"conductivity_W_per_m_K": null}, "structure": {"cell": {"a": 9.551, "b": 7.06, "c": 6.177, "beta": 111.8}, "sites": [["Ca", "8f", 0.183, 0.1305, 0.2169], ["O", "8f", 0.0994, 0.171, 0.527], ["O", "8f", 0.1576, 0.4097, 0.9974], ["H", "8f", 0.0418, 0.2512, 0.5905], ["H", "8f", 0.0824, 0.4954, 0.4253]], "relaxed_in": "r²SCAN", "starting_structure": "a calculated one from the Open Quantum Materials Database"}, "ground_state": {"method": "r²SCAN", "program": "dft", "energy_above_hull_meV_per_atom": 20, "magnetic_order": "none"}, "notes_on_the_results": {"notes": ["The conductivity isn't settled, since the calculation gives its phonons a mean width of 61.8% of their frequencies, counting none as over 100%, which is too wide for the method, whose limit is 8%. That width may be the method's error, since the crystal has stiff bonds, with phonons up to 3801 cm⁻¹, and where such bonds swing, as in a molecular ion, this method can overstate four-phonon scattering. Without four-phonon scattering, whose calculated rates are unsure once they are so high, the mean width would be 5.9%. The fitted force constants give no imaginary phonon.", "The solution itself came to 1.38 W/(m K), as a mean over directions. That and the figures below may be far off, and count as no values. In our tests, crystals that were too anharmonic mostly came out at 0.4 to 0.9 times their measured conductivities, but CuI at 4 times. The force constants were fitted to the forces in 70 randomly displaced supercells, with Born charges found by perturbation theory with r²SCAN.", "By direction, the solution came to 1.47 W/(m K) along a, 1.51 along b and 1.14 along c.", "The heat capacity is 2.79 MJ/(m³ K). In displacements as large as classical thermal motion's, the cubic forces are 22% of the harmonic ones. The strongest bonds set that figure, which says little of a loosely held atom. Over all the modes, most of which carry little heat, the phonons' widths are on average 61.8% of their frequencies, and would be 5.9% without four-phonon scattering. Four-phonon collisions make 81% of the scattering of those that carry the heat.", "Half of the heat is carried by phonons below 59 cm⁻¹, and nine tenths below 176, in a spectrum that reaches 3801 and whose widest gap runs from 952 to 3656. Half is carried by free paths of over 2.3 nm, in modes that hold 0.48% of the heat capacity. Half is carried by phonons that are faster than 3.4 km/s, and half by those that live longer than 0.60 ps. These medians follow whichever modes still carry the heat, so more scattering can raise them.", "By frequency, in steps of 50 cm⁻¹ from zero, the shares of the heat are 35, 44, 9, 4, 3 and 3%, with 3% above 300. By branch, counted from the lowest at each wavevector, the first 6 carry 21, 39, 23, 2, 1 and 1%, and the other 54 together 13%.", "These are the 8 modes with the largest shares of the heat on this mesh of 350 wavevectors, each with its number of equivalent wavevectors, its frequency, speed and lifetime, and their joint share: branch 3 at q = (0, 0, 1/7), ×2, 51 cm⁻¹, 6.0 km/s, 1.6 ps, 4.5%; branch 2 at q = (0, 0, 1/7), ×2, 29 cm⁻¹, 3.6 km/s, 3.9 ps, 3.9%; branch 2 at q = (1/5, 0, −1/7), ×2, 35 cm⁻¹, 3.9 km/s, 3.3 ps, 3.9%; branch 3 at q = (0, 1/5, 0), ×2, 59 cm⁻¹, 6.0 km/s, 0.89 ps, 3.3%; branch 2 at q = (0, 1/5, 1/7), ×4, 47 cm⁻¹, 3.7 km/s, 1.5 ps, 3.2%; branch 2 at q = (0, 1/5, 0), ×2, 38 cm⁻¹, 3.9 km/s, 2.0 ps, 3.2%; branch 3 at q = (1/5, 0, 0), ×2, 43 cm⁻¹, 5.7 km/s, 1.4 ps, 3.0%; branch 2 at q = (1/5, 1/5, 0), ×4, 42 cm⁻¹, 3.4 km/s, 1.5 ps, 2.7%. The modes nearest Γ also stand for the longer waves that the mesh misses, so their shares, and those of the lowest frequencies, depend on the mesh. The four-phonon rates are sampled at random, so the lifetime and share of a mode that is scattered mostly that way can be far off.", "It would be 120% higher without four-phonon scattering, the same with one isotope of each element, and the same by relaxation times. Tunnelling between modes gives 81% of it, or 1.1 W/(m K), which is left out of the shares of the heat above. Our own correction for the longest sound waves, which phono3py's mesh samples poorly, gives 4% of the conductivity. In grains of 100 nm, whose walls scatter every phonon, it is 1.37 W/(m K), or 99% as much. That includes 1.1 W/(m K) of tunnelling, which was calculated again with the walls' scattering added to the modes' widths. Of the heat in those grains, tunnelling aside, half is carried below 59 cm⁻¹ and nine tenths below 186, and the lowest three branches carry 82%. With tunnelling, the conductivity within such a grain is 1.46 W/(m K) along a, 1.50 along b and 1.13 along c. Tunnelling isn't calculated again for the mean values without four-phonon scattering and with one isotope of each element, but is held at 1.1 W/(m K).", "By the fitted force constants, the lowest optical mode at Γ is 115 cm⁻¹, with 51% of its kinetic energy on O (49% on O2), 29% on Ca and 21% on H (11% on H1); and the lowest mode of the waves that double the cell, at the zone-boundary point q = (1, 0, 0), is 78 cm⁻¹, with 65% of its kinetic energy on Ca and 30% on O (24% on O2). A mode can be low because its atoms are heavy, so these shares needn't show which atom is held most loosely.", "At 300 K its phonons are strongly damped. Heat then also shifts their frequencies, which is left out, and can change the value by a third or more. The widths and the four-phonon share may be too high, and the conductivity too low, since the crystal has stiff bonds, with phonons up to 3801 cm⁻¹, and where such bonds swing, as in a molecular ion, this method can overstate four-phonon scattering. Hydrogen's zero-point motion is large, and its effect on the force constants is left out. In our test, r²SCAN gave LiH 1.5 times its measured conductivity, and NaH 3 times a pressed pellet's.", "A separate calculation of its harmonic spectrum, by frozen waves, found no imaginary mode at its own wavevectors.", "The remaining notes are on the crystal's structure and ground state.", "The crystal lies 20 meV per atom above another structure of this formula, a measured one (COD 1001769) in space group P-3m1."]}, "run_times": {"this_property": ["Drawing of randomly displaced supercells: 2 s on 4 vCPUs (AMD EPYC).", "r²SCAN single point, 58 runs: from 5 s (100 atoms, 4 k-points) to 13 s (100 atoms, 2×2×2 k-mesh) on 16 vCPUs, summing to 8.0 min.", "r²SCAN single point, 16 runs: from 9 s (60 atoms, 4 k-points) to 15 s (80 atoms, 4 k-points) on 4 vCPUs (AMD EPYC), summing to 3.4 min.", "r²SCAN DFPT permittivity and Born charges with their ground state (20 atoms, 48 k-points, further k-points of its own for the field's response): 10 s on 16 vCPUs (AMD EPYC).", "phono3py and FourPhonon, phonon Boltzmann transport with three-phonon scattering and randomly sampled four-phonon processes, after a fit of force constants to given forces (20 atoms, 350 three-phonon q-points): 14 min on 16 vCPUs (AMD EPYC).", "Together these used 6.2 vCPU-hours."]}}